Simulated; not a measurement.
{"formula": "C4O8N8Cl4", "space_group": "P2_1/c", "property": "relaxed structure and formation energy", "method": {"name": "r²SCAN+rVV10", "program": "dft", "known_error": "On crystals of molecules or chains in our tests, it missed measured formation enthalpies by 0.07 eV per atom and volumes by 3% on average. Its competing phases and elements may have used any of our builds. Put on one zero, their energies agreed within 0.13 meV per atom in nine of ten, but about one magnetic run in fifty ended in another state."}, "notes": ["A learned potential took the relaxation's first steps, and DFT finished it. No distortion of lower symmetry was looked for, except any that an order of spins or orbitals brings, so the crystal may be unstable against one.", "The hull is built from a list of measured and predicted phases of these elements, in the same method. Most of those were relaxed by a learned potential and then loosely by DFT, which in a few left the potential's cell as it was.", "The cohesive energy is relative to free atoms, and not to free molecules.", "A label such as C1 counts that element's sites, in the structure's order.", "The formation energy is relative to graphite, O₂ molecules, N₂ molecules and Cl₂ molecules.", "Our list of phases has no other structure of this formula, so none was compared."], "caution": "Some of these results are doubtful; see the notes after them.", "structure": {"cell": {"a": 7.729, "b": 7.004, "c": 13.313, "beta": 113.41}, "sites": [["C", "4e", 0.0307, 0.1991, 0.0842], ["C", "4e", 0.167, 0.7394, 0.4241], ["O", "4e", 0.1526, 0.0757, 0.4142], ["O", "4e", 0.1777, 0.5721, 0.7772], ["O", "4e", 0.2351, 0.6897, 0.1095], ["O", "4e", 0.4698, 0.6996, 0.0585], ["N", "4e", 0.0709, 0.0477, 0.0293], ["N", "4e", 0.1585, 0.1929, 0.6515], ["N", "4e", 0.166, 0.5643, 0.8646], ["N", "4e", 0.3055, 0.7141, 0.0441], ["Cl", "4e", 0.2543, 0.5591, 0.3702], ["Cl", "4e", 0.3836, 0.2629, 0.1723]], "relaxed_in": "r²SCAN+rVV10", "before_relaxation": {"source": "a measured one from the Crystallography Open Database", "space_group": "P2_1/c", "cell": {"a": 7.827, "b": 7.068, "c": 13.589, "beta": 112.98}, "sites": [["C", "4e", 0.031, 0.194, 0.0872], ["C", "4e", 0.1659, 0.734, 0.4217], ["O", "4e", 0.1557, 0.0651, 0.4036], ["O", "4e", 0.1674, 0.599, 0.7708], ["O", "4e", 0.2217, 0.6797, 0.0985], ["O", "4e", 0.4601, 0.7031, 0.054], ["N", "4e", 0.0712, 0.0435, 0.0302], ["N", "4e", 0.1567, 0.203, 0.6543], ["N", "4e", 0.1638, 0.5809, 0.8583], ["N", "4e", 0.296, 0.713, 0.037], ["Cl", "4e", 0.2573, 0.5493, 0.3751], ["Cl", "4e", 0.3797, 0.2492, 0.173]]}}, "values": {"formation_energy_eV_per_atom": 0.079, "energy_above_hull_meV_per_atom": 821, "cohesive_energy_eV_per_atom": 3.97, "band_gap_eV": 1.39, "gap_is_direct": false, "least_direct_gap_eV": 1.41, "density_g_per_cm3": 2.16, "volume_Å3_per_atom": 13.78, "magnetic_order": "none", "dimensions_of_bonding": 0, "is_polar": false, "nearest_neighbours_Å": {"O–N": 1.2, "N–N": 1.26, "C–N": 1.28, "C–C": 1.51, "N–Cl": 1.68, "C–Cl": 1.72}, "neighbours": {"C1": "2 N at 1.28 and 1.39 Å and 1 C at 1.51 Å", "C2": "1 C at 1.51 Å, 2 N at 1.56 and 1.59 Å and 1 Cl at 1.72 Å", "O1, O2, O3 and O4": "1 N at 1.20 to 1.21 Å", "N1": "1 N at 1.26 Å and 1 C at 1.39 Å (N–N–C 114°)", "N2": "1 C at 1.28 Å and 1 Cl at 1.68 Å (C–N–Cl 118°)", "N3 and N4": "2 O at 1.20 to 1.21 Å (128° apart) and 1 C at 1.56 to 1.59 Å", "Cl1": "1 C at 1.72 Å", "Cl2": "1 N at 1.68 Å"}, "lowest_mixture_of_other_formulas": [{"formula": "CO2", "space_group": "Pa-3", "share_of_atoms": 0.5, "formation_energy_eV_per_atom": -1.384, "structure_is_from": "the Materials Project"}, {"formula": "N2", "space_group": "P4_2/mnm", "share_of_atoms": 0.333, "formation_energy_eV_per_atom": -0.047, "structure_is_from": "the Materials Project"}, {"formula": "Cl2", "space_group": "Cmce", "share_of_atoms": 0.167, "formation_energy_eV_per_atom": -0.207, "structure_is_from": "the Materials Project"}], "energy_above_that_mixture_meV_per_atom": 821}, "measured": ["Measured at 150 K: a = 7.827 Å, b = 7.068 Å, c = 13.589 Å and β = 112.98° (Journal of the American Chemical Society, 2013; COD 4120295). The relaxed volume is 4.4% smaller. In the measured cell, the relaxed fractional coordinates put every atom within 0.22 Å of its measured place.", "Measured: volume 14.42 Å³/atom (150 K, diffraction)."], "notes_on_the_results": {"notes": ["The strongest bonds, judged by their lengths, form separate C₄O₈N₈Cl₄ groups, and the shortest contact between those is O–N at 2.85 Å.", "The relaxed crystal is itself among the listed phases, and the Materials Project or the COD lists a sample in its space group.", "No moments survive from a start with parallel spins.", "The band gap is indirect, from a point near k = (0, 0.42, 0) to Γ. The least direct gap lies at Γ. Here k is in the reciprocal axes of the conventional cell.", "In our tests on crystals of molecules, so narrow a gap in r²SCAN+rVV10 was typically 25 to 40% narrower than HSE06's, which may itself be too narrow."]}, "run_times": {"relaxation_and_ground_state": ["The learned potential PET-MAD, first guess at the structure, which DFT may not use (48 atoms): 27 s on 4 vCPUs (AMD EPYC).", "r²SCAN+rVV10 single point (48 atoms, 18 k-points, spin-polarised): 14 s on 16 vCPUs (AMD EPYC).", "r²SCAN+rVV10 relaxation (48 atoms, 18 k-points, 12 steps): 26 s on 16 vCPUs (AMD EPYC).", "r²SCAN+rVV10 relaxation (48 atoms, 60 k-points, 2 steps): 3 s on one H100 GPU.", "r²SCAN+rVV10 single point with band energies (48 atoms, 18 k-points, bands at 69 k-points): 45 s on 16 vCPUs (Intel Xeon).", "r²SCAN+rVV10 single point with band energies, 2 runs (48 atoms, 18 k-points): 44 s (bands at 8 k-points) and 62 s (bands at 21 k-points) on 4 vCPUs (Intel Xeon 6975P-C).", "Together these used 32 vCPU-minutes and 3 s of an H100."]}}